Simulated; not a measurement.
{"formula": "Pd8AlSb2", "space_group": "Immm", "property": "Bader charges", "method": {"name": "r²SCAN, with Bader's analysis of the density", "program": "our DFT code", "known_error": "In our tests on over 100 crystals, our DFT code's and VASP's mean charges of an element differed by 0.01 e in the median, and by about 0.3 e at most, in perchlorates, where our DFT code's match a calculation with all the electrons."}, "notes": ["Sites are numbered by element in the order of the structure's list, and are given only where an element's atoms differ by 0.05 e or more.", "A Bader charge is not an oxidation state: in a salt it's usually smaller, and in an alloy it also counts how the atoms share the space.", "Our own script averages the atoms' charges, and gives any maximum of the density on a bond between two like atoms of a non-metal or metalloid to those atoms.", "Electrons between the atoms, as in an electride, count as an atom's unless the density has a maximum there.", "The values leave out spin–orbit coupling."], "structure": {"cell": {"a": 4.076, "b": 7.46, "c": 11.824}, "sites": [["Pd", "4g", 0, 0.3, 0], ["Pd", "4i", 0, 0, 0.1337], ["Pd", "8l", 0, 0.2363, 0.3387], ["Al", "2b", 0, 0.5, 0.5], ["Sb", "4j", 0.5, 0, 0.3161]], "relaxed_in": "r²SCAN", "starting_structure": "a calculated one from the Alexandria database"}, "values": {"mean_charges_e": {"Pd": -0.38, "Al": 1.79, "Sb": 0.62}, "charges_of_unlike_sites_e": {"Pd1": -0.24, "Pd2": -0.58, "Pd3": -0.34}, "mean_basin_volumes_Å3": {"Pd": 17.3, "Al": 7.1, "Sb": 17.1}}, "ground_state": {"method": "r²SCAN", "program": "our DFT code", "energy_above_hull_meV_per_atom": 33, "magnetic_order": "none"}, "run_times": {"this_property": ["Our DFT code, r²SCAN single point with Bader charges (11 atoms, 540 k-points): 50 s on 4 vCPUs (AMD EPYC)."]}}